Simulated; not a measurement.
{"formula": "BiMnS2Cl", "space_group": "Pnma", "property": "surface energy and band edges", "of": {"face": "(1 0 1)", "termination": "Cl, with S at 0.16 Å beneath it as cut"}, "method": {"name": "r²SCAN on a slab, with HSE06 for the band edges that are marked so", "program": "dft", "known_error": "Magnets with a gap are untested, and on ten faces of other crystals ionisation energies were on average 0.8 eV too low in r²SCAN and 0.4 eV off in HSE06, and up to 1.7 and 1.1 too low."}, "notes": ["The slab was started in the crystal's magnetic order, and no other was tried at the face.", "The band edges are the crystal's own, and leave out the face's states in the gap.", "The moments are sizes, for each element's outermost atoms, however deep those lie. Each is within a sphere whose radius is about 0.4 of its atom's shortest bond, so a change in that bond at the face changes the value by that alone.", "The cut breaks 3.3 Mn–S (2.51 Å) bonds per nm², for the two new faces together.", "The slab's atoms weren't shaken in DFT, so any distortion that orders the orbitals at the face may have been missed. In our tests with a U on six faces whose ions have a choice of orbitals, shaking lowered two surface energies, by 12 and 23%.", "The slab is bare and stoichiometric. A learned potential (PET-OMat) chose its cut and starting positions, from which r²SCAN relaxed it, with its middle held. A reconstruction may have been missed.", "The remaining notes are on the crystal's structure and ground state.", "Without spin–orbit coupling, the gap in r²SCAN of a compound of Pb, Bi or Po can be far wider than the real one, as it is in PbTe and Bi₂Te₃.", "With spin–orbit coupling a gap in r²SCAN is usually too narrow, so it needn't be nearer the real one than the gap without.", "r²SCAN can choose the wrong magnetic order, or give one to a crystal that really has none."], "caution": "The crystal's structure or ground state is in some doubt; see the notes after the results.", "structure": {"cell": {"a": 9.417, "b": 3.889, "c": 12.356}, "sites": [["Bi", "4c", 0.1997, 0.25, 0.0316], ["Mn", "4c", 0.4988, 0.25, 0.7589], ["S", "4c", 0.252, 0.25, 0.6782], ["S", "4c", 0.447, 0.25, 0.3835], ["Cl", "4c", 0.0612, 0.25, 0.3858]], "relaxed_in": "r²SCAN", "starting_structure": "a measured one from the Crystallography Open Database", "slab": {"atoms": 120, "thickness_A": 22.5, "surface_cell": {"a": 7.78, "b": 15.54, "gamma": 90.0}}}, "values": {"surface_energy_J_per_m2": 0.25, "ionisation_energy_eV": 5.91, "electron_affinity_eV": 3.9, "ionisation_energy_hse06_eV": 6.52, "electron_affinity_hse06_eV": 3.8, "gap_at_face_eV": 1.7, "empty_surface_states_below_conduction_bottom_eV": 0.3, "tensile_surface_stress_averaged_over_directions_N_per_m": 0.4, "outer_atoms_move_out_from_slab_middle_A": {"Cl": -0.07}, "moment_within_spheres_of_topmost_atoms_μB": {"Mn": 4.33}, "their_moment_within_spheres_in_the_crystal_μB": {"Mn": 4.34}}, "ground_state": {"method": "r²SCAN", "program": "dft", "energy_above_hull_meV_per_atom": 0, "magnetic_order": "antiferromagnetic"}, "notes_on_the_results": {"notes": ["The values leave out spin–orbit coupling, which takes the crystal's gap from 2.01 to 1.33 eV, and can move both band edges.", "The remaining notes are on the crystal's structure and ground state.", "The ground state's band edges weren't searched for again with spin–orbit coupling, so its gap with that may be too wide."]}, "run_times": {"this_property": ["The learned potential PET-OMat, first guess at the structure, which DFT may not use (40 atoms): 14 s on 4 vCPUs (AMD EPYC).", "The learned potential PET-OMat, screening and relaxations of candidate slabs, 4 runs: from 58 s (at most 96 atoms, 1 face) to 10 min (at most 200 atoms, 7 faces) on 16 vCPUs, summing to 18 min.", "r²SCAN relaxation in a fixed cell, 8 runs (spin-polarised, cell with vacuum): from 18 s (40 atoms, 6 k-points, 7 steps) to 6.0 min (120 atoms, 6 k-points, 7 steps) on 16 vCPUs, summing to 17 min.", "r²SCAN single point, 14 runs (spin-polarised): from 10 s (40 atoms, 18 k-points) to 3.2 min (120 atoms, 6 k-points, cell with vacuum) on 16 vCPUs, summing to 13 min.", "r²SCAN single point, 2 runs (40 atoms, spin-polarised): 37 s (18 k-points) and 46 s (24 k-points) on 4 vCPUs.", "r²SCAN single point with band energies, 5 runs (spin-polarised): from 12 s (40 atoms, 12 k-points, bands at 1 k-point) to 14 min (120 atoms, 6 k-points, bands at 14 k-points, cell with vacuum) on 16 vCPUs, summing to 30 min.", "HSE06 single point with band energies (40 atoms, 12 k-points, bands at 3 k-points, spin-polarised): 1.7 min on 32 vCPUs (Intel Xeon).", "HSE06 single point, 4 runs (spin-polarised, cell with vacuum): from 3.2 min (40 atoms, 4 k-points) to 7.6 min (40 atoms, 6 k-points) on 16 vCPUs (Intel Xeon), summing to 21 min.", "Together these used 28 vCPU-hours.", "These runs were for 4 cuts of its faces together."]}}